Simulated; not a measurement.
{"formula": "Li7CmO6", "space_group": "P1", "property": "refractive index and optical absorption", "method": {"name": "r²SCAN by independent particles, moved to HSE06's gap, without excitons, local fields, phonons or spin–orbit coupling", "program": "dft", "known_error": "We have no test on magnets, and in our tests on 54 other crystals with direct gaps over 1.2 eV, it missed the refractive index measured below the gap by 3% on average."}, "notes": ["The onsets share the error of HSE06's gap. We have no test on such magnets, and in our tests on four magnetic dioxides of actinides HSE06 missed the measured gap by 0.3 eV on average.", "Coordinates of k are in the reciprocal axes of the conventional cell.", "The remaining notes are on the crystal's structure and ground state.", "Nearly all the compounds of Cm from which the hull is built are copies of like elements' compounds, so a missing competing phase is likelier than usual.", "A partly filled 5f shell has several states in r²SCAN, and a calculation can end in one that is up to 0.1 eV per atom above the lowest, with another gap and another ranking of the magnetic orders. An order of the 5f electrons can distort a crystal far more here than it really does: in our tests it strained a cubic one by 3.5%.", "The ground state's moments on curium are the spins alone, without the orbital moments that spin–orbit coupling brings. The real moments on curium, and their order, may be quite different, or they may vanish.", "r²SCAN puts the filled 5f levels of curium too high and the empty ones too low, so the real gap may be much wider than r²SCAN's, as it was by 1.5 to 2 eV in our tests of three dioxides.", "r²SCAN can choose the wrong magnetic order, or give one to a crystal that really has none."], "caution": "Some of these results are doubtful; see the notes after them.", "values": {"refractive_index_at_long_wavelengths": 2.12, "electronic_permittivity": 4.51, "refractive_index_at_589_nm": 1.88, "refractive_index_at_589_nm_by_polarisation": {"nearly perpendicular to the ac plane": 1.72, "at 41° from c": 1.9, "at 41° from a": 2.01}, "birefringence_at_long_wavelengths": 0.355, "birefringence_at_589_nm": 0.292, "abbe_number": null, "onset_of_direct_absorption_at_1_per_μm_eV": 1.44, "onset_above_band_gap_eV": 0.12, "onset_of_direct_absorption_at_10_per_μm_eV": 1.57, "direct_absorption_at_589_nm_per_μm": 1.7, "efficiency_of_an_ideal_solar_cell_0.5_μm_thick_by_direct_absorption_percent": 27.2}, "structure": {"cell": {"a": 5.559, "b": 5.583, "c": 6.041, "alpha": 62.86, "beta": 89.42, "gamma": 61.21}, "sites": [["Li", "1a", 0, 0, 0], ["Li", "1a", 0.0106, 0.4649, 0.716], ["Li", "1a", 0.138, 0.4107, 0.3002], ["Li", "1a", 0.2423, 0.8532, 0.7174], ["Li", "1a", 0.4299, 0.2905, 0.001], ["Li", "1a", 0.643, 0.084, 0.7061], ["Li", "1a", 0.7378, 0.5518, 0.9972], ["Cm", "1a", 0.5094, 0.7035, 0.3614], ["O", "1a", 0.1286, 0.216, 0.0965], ["O", "1a", 0.3126, 0.5152, 0.6233], ["O", "1a", 0.3837, 0.5926, 0.1061], ["O", "1a", 0.594, 0.8238, 0.6209], ["O", "1a", 0.7412, 0.8462, 0.1004], ["O", "1a", 0.9082, 0.2343, 0.6209]], "relaxed_in": "r²SCAN", "starting_structure": "a guess, made by putting other elements into another crystal's structure, with its cell estimated from like compounds, by learned potentials and a fit to DFT's volumes"}, "ground_state": {"method": "r²SCAN", "program": "dft", "energy_above_hull_meV_per_atom": 51, "magnetic_order": "ferromagnetic"}, "notes_on_the_results": {"notes": ["Every transition is moved up by 1.04 eV, which makes the least direct gap 1.44 eV, as in HSE06. The band gap in HSE06 is 1.32 eV, and without phonons nothing is absorbed between the two.", "The transition across r²SCAN's least direct gap, at a point near k = (0.03, 0.4, 0.44), is weak: its Kane energy 2|p|²/m is 0.02 eV, as a mean over polarisations. No transition at that point up to 3.0 eV higher has a mean Kane energy of 1 eV.", "The polarisations' onsets lie close together: their spread, from where one reaches 1 per μm to where all do, is 0.06 eV.", "Up to 8 eV, the mean ε₂, smoothed by 0.1 eV, has peaks of 2.3 at 1.7 eV, 2.2 at 2.7 eV and 4.9 at 4.9 eV.", "Light of 589 nm lies above the direct gap, so the index there is the real part of a complex one, which we haven't tested and which can change fast with the wavelength. The mean index rises by 0.3037 from 656 to 486 nm, for an Abbe number of 2.9, which doesn't count, since the crystal absorbs at or near those wavelengths.", "Sunlight (AM1.5G) offers 35.5 mA/cm² above the band gap of 1.32 eV, of which a film 500 nm thick on a mirror, with no reflection at its front, absorbs 29.1 by direct transitions. With only the radiative loss of a perfect absorber with that gap, a film's efficiency would be 27.2%. That is as uncertain as the absorption near the edge.", "The shift exceeds the gap that it corrects, so the strength of the absorption near the edge is uncertain. Where that absorption is strong, the index is uncertain too, even at long wavelengths. In a magnet one shift for all transitions is crude, and those within an ion's own shell, which colour many such crystals, are missing. If p, d or f levels of Cm form a band edge, spin–orbit coupling mixes them, which can brighten a weak or forbidden transition, though not one that parity forbids. r²SCAN misplaces the f levels of Cm, so the transitions from or to them are unreliable.", "The remaining notes are on the crystal's structure and ground state.", "The crystal's relaxation began in space group R3 with 14 atoms in the primitive cell, and didn't keep that symmetry."]}, "run_times": {"this_property": ["HSE06 single point with band energies (14 atoms, 60 k-points, bands at 8 k-points, spin-polarised): 7.5 min on 16 vCPUs (Intel Xeon).", "PBEsol+U single point, 6 runs (14 atoms, 3×3×3 k-mesh, spin-polarised): 16 to 20 s each on 4 vCPUs (Intel Xeon), summing to 1.8 min.", "PBEsol+U search for the lowest filling of the orbitals (14 atoms, 3×3×3 k-mesh, spin-polarised, light settings): 18 s on 4 vCPUs (Intel Xeon).", "HSE06 single point (14 atoms, 60 k-points, spin-polarised): 2.9 min on 16 vCPUs (AMD EPYC).", "r²SCAN single point with independent-particle optics, 2 runs (14 atoms, 294 k-points, spin-polarised): 78 s (1 k-point for the optics, 29 empty bands) and 7.0 min (47 empty bands, k·p interpolation between the k-points) on 16 vCPUs (Intel Xeon).", "Together these used 5.1 vCPU-hours."]}}